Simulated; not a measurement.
{"formula": "SrCO3", "space_group": "Pnma", "property": "relaxed structure and ground state", "method": {"name": "PBEsol", "program": "VASP 6.6.1", "in_general": "The crystal is relaxed with density functional theory in VASP, a plane-wave PAW code, using PBEsol, a GGA functional, with spin. DFT starts from a learned potential's guess (PET-MAD or PET-OMat) where that lies near the starting structure, and from the starting structure too where the guess goes far. A few collinear magnetic orders are tried wherever a moment survives, and the relaxation keeps the starting symmetry unless such an order lowers it. All this is at 0 K, for perfectly ordered crystals, without zero-point energy, spin–orbit coupling, a Hubbard U or long-range dispersion forces. VASP gives the energies, forces and stresses, and our own optimiser moves the atoms and the cell, with the stress corrected for the finite cutoff."}, "structure": {"cell": {"a": 5.965, "b": 5.091, "c": 8.395}, "sites": [["Sr", "4c", 0.2437, 0.25, 0.0837], ["C", "4c", 0.0866, 0.25, 0.7417], ["O", "4c", 0.0959, 0.25, 0.5881], ["O", "8d", 0.0876, 0.0303, 0.8191]], "relaxed_in": "PBEsol", "starting_structure": "a measured one from the Crystallography Open Database", "before_relaxation": {"space_group": "Pnma", "cell": {"a": 6.02, "b": 5.093, "c": 8.376}, "sites": [["Sr", "4c", 0.2417, 0.25, 0.0841], ["C", "4c", 0.08, 0.25, 0.742], ["O", "4c", 0.095, 0.25, 0.587], ["O", "8d", 0.088, 0.031, 0.819]]}}, "values": {"volume_Å3_per_atom": 12.75, "density_g_per_cm3": 3.85, "formation_energy_eV_per_atom": -2.37, "band_gap_eV": 4.4, "least_direct_gap_eV": 4.42, "magnetic_order": "none"}, "measured": ["Measured at an unlisted temperature: a = 6.020 Å, b = 5.093 Å and c = 8.376 Å (Pannhorst and Löhn, Zeitschrift für Kristallographie 131, 455, 1970; COD 9008198). The relaxed volume is 0.7% smaller. In the measured cell, the relaxed fractional coordinates put every atom within 0.04 Å of its measured place."], "notes_on_the_results": {"notes": ["Relaxed SrCO₃: space group Pnma, 20 atoms in the primitive cell, 12.75 Å³ per atom, 3.85 g/cm³", "Neighbours: Sr has 9 O at 2.55 to 2.72 Å. C has 3 O at 1.29 Å. O1 has 1 C at 1.29 Å and 3 Sr (1 at 2.55 and 2 at 2.72 Å). O2 has 1 C at 1.29 Å and 3 Sr (1 at 2.57, 1 at 2.64 and 1 at 2.66 Å). The shortest Sr–C distance is 3.02 Å.", "Formation energy: −2.370 eV per atom, from fcc Sr (space group Fm-3m), graphite (space group P6_3/mmc) and O₂ molecules.", "Magnetism: no moments survive from a start with parallel spins.", "Band gap (PBEsol): 4.40 eV, indirect, from the zone-boundary point k = (0.5, 0, 0) to Γ. The least direct gap is 4.42 eV, at Γ. Here k is in the reciprocal axes of the conventional cell."]}, "run_times": {"this_calculation": ["VASP, PBEsol single point, 2 runs (20 atoms): 56 s (90 k-points) and 1.7 min (24 k-points, spin-polarised, light settings) on 32 vCPUs (AMD EPYC).", "The learned potential PET-OMat, finite-difference Hessian to precondition DFT's relaxation (20 atoms): 14 s on 4 vCPUs (Intel Xeon).", "VASP, PBEsol relaxation (20 atoms, 24 k-points, 4 steps): 1.8 min on 32 vCPUs (AMD EPYC).", "VASP, PBEsol single point with band energies (20 atoms, 36 k-points, bands at 86 k-points): 2.0 min on 32 vCPUs (AMD EPYC).", "Together these used 3.4 vCPU-hours."]}}